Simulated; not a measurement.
{"formula": "SrV7O12", "space_group": "C2/m", "property": "relaxed structure and formation energy", "method": {"name": "r²SCAN+U (U = 1 eV on V)", "program": "dft", "known_error": "On oxides and halides with a U in our tests, it missed measured formation enthalpies by 0.03 eV per atom and volumes by 1% on average. Its competing phases and elements may have used one too. Put on one zero, their energies agreed within 0.13 meV per atom in nine of ten, but about one magnetic run in fifty ended in another state."}, "notes": ["The hull is built from a list of measured and predicted phases of these elements, in the same method. Most of those were relaxed by a learned potential and then loosely by DFT, which in a few left the potential's cell as it was.", "The energies of the metals with a U, and of O₂, F₂ and Cl₂, each have a shift that is fitted to measured formation enthalpies.", "The states at the Fermi level are averaged over about 0.1 eV.", "A label such as V1 counts that element's sites, in the structure's order.", "The formation energy is relative to fcc Sr (ferromagnetic in r²SCAN, unlike the real metal; the moments lower that metal by about 8 meV per Sr atom), V's fitted energy and O₂'s fitted energy.", "r²SCAN+U can choose the wrong magnetic order, or give one to a crystal that really has none.", "With a U, an order of the d orbitals can distort a crystal far more than it really does."], "caution": "Some of these results are doubtful; see the notes after them.", "structure": {"cell": {"a": 10.556, "b": 7.486, "c": 7.453, "beta": 134.84}, "sites": [["Sr", "2a", 0, 0, 0], ["V", "2b", 0, 0.5, 0], ["V", "2c", 0, 0, 0.5], ["V", "2d", 0, 0.5, 0.5], ["V", "4e", 0.25, 0.25, 0], ["V", "4f", 0.25, 0.25, 0.5], ["O", "4i", 0.1804, 0, 0.4893], ["O", "4i", 0.1872, 0, 0.8748], ["O", "8j", 0.0079, 0.3111, 0.191], ["O", "8j", 0.1895, 0.3171, 0.6917]], "relaxed_in": "r²SCAN+U (U = 1 eV on V)", "before_relaxation": {"source": "a guess, made by putting other elements into another crystal's structure, and relaxing or resizing it with learned potentials", "space_group": "Im-3", "cell": {"a": 7.451}, "sites": [["Sr", "2a", 0, 0, 0], ["V", "6b", 0, 0.5, 0.5], ["V", "8c", 0.25, 0.25, 0.25], ["O", "24g", 0, 0.1835, 0.3112]]}}, "values": {"formation_energy_eV_per_atom": -2.517, "energy_above_hull_meV_per_atom": 108, "band_gap_eV": 0.0, "states_at_fermi_level_per_eV_per_atom": 0.17, "unenhanced_sommerfeld_coefficient_mJ_per_K2_per_mol_of_atoms": 0.41, "density_g_per_cm3": 5.06, "volume_Å3_per_atom": 10.44, "magnetic_order": "ferromagnetic", "kind_of_order_is_decided_in_this_method": true, "net_moment_μB_per_formula_unit": 13.0, "dimensions_of_bonding": 3, "is_polar": false, "nearest_neighbours_Å": {"V–O": 1.94, "Sr–O": 2.67}, "neighbours": {"Sr": "12 O (2 at 2.67, 8 at 2.70 and 2 at 2.72 Å) [SrO₁₂ icosahedron]", "V1, V2 and V3": "8 O (4 at 1.96 to 1.98 and 4 at 2.73 to 2.79 Å) [VO₄ square; more O from 3.32 Å]", "V4 and V5": "6 O at 1.94 to 2.05 Å [VO₆ octahedron]", "O1, O2, O3 and O4": "4 V (3 at 1.94 to 2.05 and 1 at 2.73 to 2.79 Å) and 1 Sr at 2.67 to 2.72 Å"}, "shortest_distances_of_other_pairs_Å": {"Sr–V": 3.24, "V–V": 3.24}, "lowest_mixture_of_other_formulas": [{"formula": "V2O3", "space_group": "C2/c", "share_of_atoms": 0.675, "formation_energy_eV_per_atom": -2.517, "structure_is_from": "the Materials Project"}, {"formula": "Sr3V2O8", "space_group": "R-3m", "share_of_atoms": 0.195, "formation_energy_eV_per_atom": -3.057, "structure_is_from": "the Materials Project"}, {"formula": "SrV10O15", "space_group": "Cmce", "share_of_atoms": 0.13, "formation_energy_eV_per_atom": -2.541, "structure_is_from": "the Materials Project"}], "energy_above_that_mixture_meV_per_atom": 108}, "notes_on_the_results": {"notes": ["A learned potential took the relaxation's first steps, and DFT finished it. Its relaxation looked for no distortion of lower symmetry, except any that an order of spins or orbitals brings. A separate calculation of its harmonic phonons, in the same method, gave an imaginary mode. That may mean that the crystal would distort at 0 K, but in a metal or a magnet it can also be only an error of that calculation. These values are for the structure as given.", "The crystal's relaxation began in space group Im-3 with 20 atoms in the primitive cell, and didn't keep that symmetry.", "Through its 12 O, Sr shares faces with 8 V, edges with 6 V, and corners with 12 V. Through their 8 O, V1 to V3 each share edges with 2 Sr and 12 V, and corners with 4 Sr. Through their 6 O, V4 and V5 each share faces with 2 Sr, edges with 6 V, and corners with 6 V (V–O–V 140 to 141°).", "No other structure of this formula was found to lie lower.", "Occupations of the d shells' natural orbitals, out of 1 for each spin, with U = 1 eV on V: V3, majority 0.99, 0.98, 0.34, 0.21, 0.14 and minority 0.24, 0.12, 0.11, 0.06 × 2; V2, majority 0.99 × 2, 0.33, 0.24, 0.13 and minority 0.24, 0.11 × 2, 0.06, 0.05; V1, majority 0.99 × 2, 0.35, 0.18, 0.14 and minority 0.24, 0.12, 0.11, 0.06 × 2; V5, majority 0.96, 0.67, 0.32, 0.28, 0.22 and minority 0.25, 0.23, 0.13, 0.10, 0.09. Other sites are left out.", "The electrons with a U may settle in several states, and this is the lowest that a search found in this cell. The orbitals with a U have less symmetry than the starting structure, and the atoms were free to follow.", "It has no gap, as the valence and conduction bands overlap, by at least 0.22 eV.", "The crystal comes out as a metal with its U, which suits insulators: a U favours moments, and an order of charges or orbitals that would open a gap can be missed."]}, "run_times": {"relaxation_and_ground_state": ["The learned potential PET-OMat, first guess at the structure, which DFT may not use (20 atoms): 10 s on 4 vCPUs (Intel Xeon).", "r²SCAN+U single point (20 atoms, 4×4×4 k-mesh, spin-polarised): 18 s on 4 vCPUs (AMD EPYC).", "r²SCAN+U search for the lowest filling of the orbitals, 3 runs (20 atoms, spin-polarised, light settings): from 17 s (16 k-points) to 6.0 min (3×3×3 k-mesh) on 4 vCPUs (AMD EPYC), summing to 8.7 min.", "r²SCAN+U single point, 8 runs (20 atoms): from 11 s (3×3×3 k-mesh, spin-polarised, light settings) to 35 s (4×4×4 k-mesh, spin-polarised) on 4 vCPUs (AMD EPYC), summing to 2.9 min.", "r²SCAN+U single point, 43 runs (spin-polarised, light settings): from 9 s (20 atoms, 150 k-points) to 2.2 min (40 atoms, 90 k-points) on 16 vCPUs, summing to 23 min.", "r²SCAN+U relaxation, 5 runs (20 atoms, spin-polarised): from 38 s (500 k-points, 2 steps) to 1.9 min (6×6×6 k-mesh, 16 steps) on 16 vCPUs (AMD EPYC), summing to 7.0 min.", "r²SCAN+U single point with band energies, 4 runs (20 atoms, 500 k-points, spin-polarised): from 28 s (bands at 16 k-points) to 55 s (bands at 282 k-points) on 16 vCPUs (AMD EPYC), summing to 2.6 min.", "Together these used 9.4 vCPU-hours."]}}